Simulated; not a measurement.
{"formula": "C8HN4O2Rb", "space_group": "P2_1/c", "property": "orbital make-up of the electronic states", "method": {"name": "r²SCAN+rVV10, with Löwdin's projections of the states", "program": "our DFT code", "known_error": "In our tests on 61 crystals, our DFT code and VASP agreed within 0.05 eV on a centre and 1 point on a share nine times in ten, but another choice of orbitals often changes a share by 10 to 60% of itself, and typically moves a centre by 0.1 eV, or by 0.3 for an early metal's d and 0.7 for a metal's p."}, "notes": ["Our DFT code projects the states on free atoms' orbitals, made orthogonal by Löwdin's method, and our own script averages over energy, so counts and shares are approximate.", "A shell's centre is the mean energy of the middle 80% of its filled states, over all its element's atoms, and its marks are the means around their 10% and 90% points. Its count includes its share of the bonds, so a formally empty shell has one too.", "Energies are from the valence-band top, and states are counted down to −12 eV, or −17 for Rb 4p. A shell may have gaps between its marks, so its centre is a mean and needn't be a level. Weight in a distant band can pull a mark far out, and the centre too.", "The shares of the highest filled and the lowest empty state are means over any states that are degenerate with them. Those within 0.3 eV can differ, since a flatter band nearby can outweigh that state.", "The rest of the states lies in shells that aren't named, such as most elements' outer s, or in no orbital, as between the atoms. Most metals' empty p shells aren't projected on, so their neighbours' counts and shares take in part of that weight.", "These states are calculated without spin–orbit coupling, which would split Rb 4p.", "The remaining notes are on the crystal's structure and ground state.", "The gap in r²SCAN+rVV10 is typically 20 to 30% too narrow, by our tests."], "caution": "Some of these results are doubtful; see the notes after them.", "structure": {"cell": {"a": 4.106, "b": 9.549, "c": 21.546, "beta": 96.1}, "sites": [["Rb", "4e", 0.152, 0.1102, 0.4019], ["C", "4e", 0.1655, 0.1178, 0.2204], ["C", "4e", 0.275, 0.5159, 0.4375], ["C", "4e", 0.3176, 0.2074, 0.6565], ["C", "4e", 0.3385, 0.0526, 0.1724], ["C", "4e", 0.3338, 0.7379, 0.9576], ["C", "4e", 0.3742, 0.5922, 0.6694], ["C", "4e", 0.3958, 0.6466, 0.4199], ["C", "4e", 0.4339, 0.1553, 0.1324], ["O", "4e", 0.0451, 0.0618, 0.2634], ["O", "4e", 0.3623, 0.0918, 0.6353], ["N", "4e", 0.1545, 0.2381, 0.7069], ["N", "4e", 0.1742, 0.0928, 0.9498], ["N", "4e", 0.2728, 0.6484, 0.9909], ["N", "4e", 0.3968, 0.7134, 0.6679], ["H", "4e", 0.0638, 0.1623, 0.7334]], "relaxed_in": "r²SCAN+rVV10", "starting_structure": "a calculated one from the Materials Cloud three-dimensional crystals database, as copied in the data set Massive Atomic Diversity"}, "values": {"filled_shells": {"Rb 4p": {"electrons_per_atom": 6.0, "centre_eV": -9.13, "lower_mark_eV": -9.3, "upper_mark_eV": -8.5}, "C 2p": {"electrons_per_atom": 2.3, "centre_eV": -5.74, "lower_mark_eV": -10.4, "upper_mark_eV": -2.0}, "O 2p": {"electrons_per_atom": 4.6, "centre_eV": -4.06, "lower_mark_eV": -7.4, "upper_mark_eV": -1.5}, "N 2p": {"electrons_per_atom": 3.6, "centre_eV": -4.02, "lower_mark_eV": -8.7, "upper_mark_eV": -1.8}, "H 1s": {"electrons_per_atom": 0.5, "centre_eV": -8.74, "lower_mark_eV": -11.5, "upper_mark_eV": -6.1}}, "shares_within_0.3_eV_of_the_valence_band_top_percent": {"C 2p": 55, "N 2p": 37, "O 2p": 7, "the rest": 1}, "shares_within_0.3_eV_of_the_conduction_band_bottom_percent": {"C 2p": 59, "O 2p": 22, "N 2p": 17, "the rest": 2}, "shares_of_the_highest_filled_state_percent": {"C 2p": 55, "N 2p": 34, "O 2p": 10, "the rest": 1}, "shares_of_the_lowest_empty_state_percent": {"C 2p": 59, "O 2p": 23, "N 2p": 16, "the rest": 2}}, "ground_state": {"method": "r²SCAN+rVV10", "program": "our DFT code", "energy_above_hull_meV_per_atom": 286, "magnetic_order": "none"}, "notes_on_the_results": {"notes": ["What a shell has below the lowest energy that is counted, as in the 2s bands of N, O and F, is left out, so its count can be short. That limit may run through a band here, so the marks and centres of C 2p and H 1s may depend on it.", "The highest energy at which Rb 4p holds most of the states is −8.93 eV, and the next band begins 0.80 eV above that."]}, "run_times": {"this_property": ["Our DFT code, r²SCAN+rVV10 single point with density of states (64 atoms, 54 k-points, 252-point k-mesh for the density of states): 4.0 min on 16 vCPUs (Intel Xeon)."]}}